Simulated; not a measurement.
{"formula": "Ba2LaCr2TaO8", "space_group": "P4/mmm", "property": "altermagnetism and spin splitting", "method": {"name": "r²SCAN+U (U = 1 eV on Cr)", "program": "dft", "known_error": "Its classing of a given order agreed with a second analysis for all 137 antiferromagnets in our tests, so it is as sure as the calculated order and structure."}, "notes": ["The values leave out spin–orbit coupling.", "The remaining notes are on the crystal's structure and ground state.", "In our tests on oxides, the gap in r²SCAN with a U missed measured ones by 0.5 eV on average, and was about as often too wide as too narrow.", "r²SCAN+U can choose the wrong magnetic order, or give one to a crystal that really has none."], "caution": "The crystal's structure or ground state is in some doubt; see the notes after the results.", "structure": {"cell": {"a": 4.01, "c": 11.909}, "sites": [["Ba", "2g", 0, 0, 0.3072], ["La", "1a", 0, 0, 0], ["Cr", "2h", 0.5, 0.5, 0.1409], ["Ta", "1d", 0.5, 0.5, 0.5], ["O", "2e", 0, 0.5, 0.5], ["O", "2h", 0.5, 0.5, 0.3355], ["O", "4i", 0, 0.5, 0.135]], "relaxed_in": "r²SCAN+U (U = 1 eV on Cr)", "starting_structure": "a calculated one from the Open Quantum Materials Database"}, "values": {"is_altermagnet": false, "largest_spin_moment_within_a_sphere_μB": 2.81}, "ground_state": {"method": "r²SCAN+U", "program": "dft", "energy_above_hull_meV_per_atom": 34, "magnetic_order": "antiferromagnetic"}, "notes_on_the_results": {"notes": ["In the calculated order, spins are opposed in all of the Cr–Cr pairs at 3.35 Å and in all at 4.01 Å. The real crystal's pattern can be another.", "It isn't an altermagnet, since a translation takes one spin's atoms to the other's, which makes the two spins' bands the same at every k-point. None of the orders that were searched is one.", "The remaining notes are on the crystal's structure and ground state.", "The lowest calculated mixture of competing phases rests on the fitted energy of Cr, with which that metal's compounds are usually off by 0.1 eV for each of its atoms, and seldom by over 0.3. Alloys and other metal-rich compounds of Cr are left out in r²SCAN+U, and one of them might lower the mixture."]}}